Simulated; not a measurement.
{"formula": "Gd2Te3", "space_group": "Pnma", "property": "band gap", "method": {"name": "HSE06, without phonons or spin–orbit coupling", "program": "dft", "known_error": "In our tests on 27 semiconductors to which it gave under 1 eV, HSE06 missed the measured gap by 0.2 eV on average."}, "notes": ["Spin–orbit coupling, which is left out, may narrow or close this gap.", "In our tests on 257 tellurides, it took 0.2 eV off the gap in the median, and up to 0.6.", "HSE06 with spin–orbit coupling isn't set up here for magnets.", "The remaining notes are on the crystal's structure and ground state.", "The ground state's band edges weren't searched for again with spin–orbit coupling, so its gap with that may be too wide. The ground state's two gaps alone don't show whether spin–orbit coupling has inverted the bands.", "r²SCAN+rVV10 can choose the wrong magnetic order, or give one to a crystal that really has none."], "caution": "The crystal's structure or ground state is in some doubt; see the notes after the results.", "values": {"band_gap_eV": 0.47, "gap_type": "direct", "valence_top_at": "Γ", "conduction_bottom_at": "Γ", "least_direct_gap_eV": 0.47, "band_gap_with_spin_orbit_eV": null}, "structure": {"cell": {"a": 12.03, "b": 4.312, "c": 11.856}, "sites": [["Gd", "4c", 0.0167, 0.25, 0.1877], ["Gd", "4c", 0.1954, 0.25, 0.4987], ["Te", "4c", 0.1184, 0.25, 0.9434], ["Te", "4c", 0.276, 0.25, 0.1961], ["Te", "4c", 0.4564, 0.25, 0.8758]], "relaxed_in": "r²SCAN+rVV10", "starting_structure": "a calculated one from the Materials Project"}, "ground_state": {"method": "r²SCAN+rVV10", "program": "dft", "energy_above_hull_meV_per_atom": 0, "band_gap_eV": 0.27, "band_gap_with_spin_orbit_eV": 0.12, "magnetic_order": "antiferromagnetic", "kind_of_order_is_decided_in_this_method": false}, "notes_on_the_results": {"notes": ["The remaining notes are on the crystal's structure and ground state.", "The magnetic order is undecided, since the lowest states are too close to rank with confidence.", "The gap depends on the order: in r²SCAN+rVV10 and on the same k-points, another state, with a net moment of 3.5 μB per formula unit, has a gap that is 0.08 eV narrower."]}, "run_times": {"this_property": ["HSE06 single point with band energies, 3 runs (20 atoms, 12 k-points, spin-polarised): from 94 s (bands at 2 k-points) to 2.1 min (bands at 4 k-points) on 32 vCPUs (AMD EPYC), summing to 5.2 min.", "PBEsol+U single point, 2 runs (20 atoms, 4 k-points, spin-polarised): 15 to 16 s each on 4 vCPUs (AMD EPYC).", "PBEsol+U search for the lowest filling of the orbitals (20 atoms, 4 k-points, spin-polarised, light settings): 2.3 min on 4 vCPUs (AMD EPYC).", "Together these used 3.0 vCPU-hours."]}}